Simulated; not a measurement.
{"formula": "YScAu6", "space_group": "Pmm2", "property": "band gap", "method": {"name": "HSE06, without phonons or spin–orbit coupling", "program": "dft", "known_error": "In our tests HSE06 closed several narrow gaps, of up to 0.3 eV, and an optical one of 0.75 eV. A zero can also be false where the real crystal has a lower symmetry."}, "structure": {"cell": {"a": 4.92, "b": 6.085, "c": 5.051}, "sites": [["Y", "1a", 0, 0, 0], ["Sc", "1d", 0.5, 0.5, 0.3133], ["Au", "1b", 0, 0.5, 0.0024], ["Au", "1c", 0.5, 0, 0.3328], ["Au", "2g", 0, 0.2637, 0.4958], ["Au", "2h", 0.5, 0.2559, 0.8218]], "relaxed_in": "r²SCAN", "starting_structure": "a calculated one from the Open Quantum Materials Database"}, "values": {"band_gap_eV": 0.0, "band_gap_with_spin_orbit_eV": null}, "ground_state": {"method": "r²SCAN", "program": "dft", "energy_above_hull_meV_per_atom": 13, "band_gap_eV": 0.0, "band_gap_with_spin_orbit_eV": 0.0, "magnetic_order": "none"}, "notes_on_the_results": {"notes": ["HSE06 with spin–orbit coupling wasn't run, since so plain a metal would have no gap with it either."]}, "run_times": {"this_property": ["HSE06 single point with band energies (8 atoms, 108 k-points, bands at 8 k-points): 38 s on 16 vCPUs (AMD EPYC)."]}}